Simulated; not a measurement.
{"formula": "CaRu2O6", "space_group": "P-31m", "property": "band gap", "method": {"name": "HSE06, without phonons or spin–orbit coupling", "program": "dft", "known_error": "In our one test on a magnet of a 4d or 5d metal HSE06's gap was about 2 eV wider than the measured one, and in 44 magnetic insulators of 3d metals it missed by 0.7 eV on average."}, "notes": ["Whether the gap is direct is judged in the zone of the magnetic cell, which is twice as large as the crystal's primitive cell and folds its bands.", "The remaining notes are on the crystal's structure and ground state.", "r²SCAN can choose the wrong magnetic order, or give one to a crystal that really has none."], "caution": "The crystal's structure or ground state is in some doubt; see the notes after the results.", "values": {"band_gap_eV": 2.36, "gap_type": "indirect", "least_direct_gap_eV": 2.52}, "structure": {"cell": {"a": 5.176, "c": 4.905}, "sites": [["Ca", "1a", 0, 0, 0], ["Ru", "2d", "1/3", "2/3", 0.5], ["O", "6k", 0.3714, 0, 0.2868]], "relaxed_in": "r²SCAN", "starting_structure": "a calculated one from the Alexandria database"}, "ground_state": {"method": "r²SCAN", "program": "dft", "energy_above_hull_meV_per_atom": 0, "band_gap_eV": 1.1, "magnetic_order": "antiferromagnetic"}, "notes_on_the_results": {"notes": ["The remaining notes are on the crystal's structure and ground state.", "The ground state leaves out spin–orbit coupling, which is strong on Ru, and can change or remove the moments, and with them the order and any gap."]}, "run_times": {"this_property": ["HSE06 single point with band energies (18 atoms, 48 k-points, bands at 3 k-points, spin-polarised): 82 s on 16 vCPUs (AMD EPYC)."]}}